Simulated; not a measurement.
{"formula": "C14H15NO", "space_group": "Pc", "property": "refractive index and optical absorption", "method": {"name": "r²SCAN+rVV10 by independent particles, moved to HSE06's gap, without excitons, local fields, phonons or spin–orbit coupling", "program": "dft", "known_error": "In our tests on three crystals of molecules or rare-gas atoms the refractive index was 6 to 9% too high, partly because their relaxed cells are denser than the measured ones."}, "notes": ["Local fields, which are strong in a molecule or a molecular ion, would lower the index most along its bonds, and can halve the birefringence, though they hardly changed a carbonate's.", "The onsets rest on HSE06's gap, which is too narrow in such crystals, and leave out excitons, which lower a real edge and so take back much of that error, or reverse it. In our two tests, that gap lay 0.3 and 0.4 eV above the measured edge of absorption.", "The remaining notes are on the crystal's structure and ground state.", "In a crystal of molecules, the gap in r²SCAN+rVV10 was typically 35 to 45% narrower than by G₀W₀ in our tests."], "values": {"refractive_index_at_long_wavelengths": 1.78, "electronic_permittivity": 3.18, "refractive_index_at_589_nm": 1.83, "refractive_index_at_589_nm_by_polarisation": {"at 15° from c": 1.66, "along b": 1.81, "at 32° from a": 2.01}, "birefringence_at_long_wavelengths": 0.308, "birefringence_at_589_nm": 0.347, "abbe_number": 23, "onset_of_direct_absorption_at_1_per_μm_eV": 4.4, "onset_above_band_gap_eV": 0.01, "onset_of_direct_absorption_at_10_per_μm_eV": 4.76, "direct_absorption_at_589_nm_per_μm": 0, "efficiency_of_an_ideal_solar_cell_0.5_μm_thick_by_direct_absorption_percent": 0.0}, "structure": {"cell": {"a": 13.452, "b": 5.182, "c": 7.972, "beta": 106.24}, "sites": [["C", "2a", 0, 0.0313, 0], ["C", "2a", 0.0052, 0.4149, 0.173], ["C", "2a", 0.0546, 0.1985, 0.1303], ["C", "2a", 0.339, 0.2698, 0.69], ["C", "2a", 0.3883, 0.4472, 0.8178], ["C", "2a", 0.3958, 0.0651, 0.6505], ["C", "2a", 0.4925, 0.4193, 0.9053], ["C", "2a", 0.4999, 0.0393, 0.739], ["C", "2a", 0.5501, 0.2141, 0.868], ["C", "2a", 0.6633, 0.184, 0.959], ["C", "2a", 0.7326, 0.337, 0.8699], ["C", "2a", 0.8456, 0.2934, 0.9568], ["C", "2a", 0.8967, 0.0789, 0.9151], ["C", "2a", 0.9017, 0.4596, 0.0863], ["H", "2a", 0.0375, 0.1375, 0.4662], ["H", "2a", 0.0471, 0.4526, 0.7737], ["H", "2a", 0.1794, -0.0127, 0.1796], ["H", "2a", 0.2024, 0.4617, 0.6287], ["H", "2a", 0.212, 0.2477, 0.4778], ["H", "2a", 0.3451, 0.3908, 0.3473], ["H", "2a", 0.3587, 0.0758, 0.0519], ["H", "2a", 0.5288, 0.4404, 0.5051], ["H", "2a", 0.5423, 0.1237, 0.2087], ["H", "2a", 0.6805, 0.2476, 0.0951], ["H", "2a", 0.6849, -0.0202, 0.9617], ["H", "2a", 0.7131, 0.2793, 0.7323], ["H", "2a", 0.7139, 0.4575, 0.3725], ["H", "2a", 0.856, 0.0543, 0.3136], ["H", "2a", 0.8646, 0.3702, 0.62], ["O", "2a", 0.1562, 0.1566, 0.2176], ["N", "2a", 0.2314, 0.2872, 0.6083]], "relaxed_in": "r²SCAN+rVV10", "starting_structure": "a measured one from the Crystallography Open Database"}, "ground_state": {"method": "r²SCAN+rVV10", "program": "dft", "energy_above_hull_meV_per_atom": 130, "magnetic_order": "none"}, "notes_on_the_results": {"notes": ["Every transition is moved up by 0.80 eV, which makes the least direct gap 4.39 eV, as in HSE06. That is also its band gap.", "The transition across r²SCAN+rVV10's least direct gap, at Γ, is weak: its Kane energy 2|p|²/m is 0.58 eV, as a mean over polarisations. The first transition at that point whose mean Kane energy is 1 eV or more lies 0.78 eV higher.", "Some polarisation reaches 1 per μm at 4.39 eV, and at 4.71 eV all of them do, a spread of 0.32 eV. The first polarisation lies along b and the last at 51° from a, 90° apart.", "Up to 11 eV, the mean ε₂, smoothed by 0.1 eV, has peaks of 3.9 at 5.2 eV, 7.5 at 6.1 eV and 1.6 at 9.5 eV.", "The remaining notes are on the crystal's structure and ground state.", "Its volume ends 5% smaller than in the measured structure from which it began. The calculation leaves out thermal and zero-point expansion."]}, "run_times": {"this_property": ["HSE06 single point with band energies (62 atoms, 12 k-points, bands at 6 k-points): 31 s on 16 vCPUs (Intel Xeon).", "r²SCAN+rVV10 single point with independent-particle optics (62 atoms, 36 k-points, 18-point k-mesh for the optics, 220 bands, k·p interpolation between the k-points): 79 s on 16 vCPUs (Intel Xeon).", "r²SCAN+rVV10 single point with independent-particle optics (62 atoms, 36 k-points, 1 k-point for the optics, 90 empty bands): 38 s on 16 vCPUs (Intel Xeon).", "Together these used 39 vCPU-minutes."]}}